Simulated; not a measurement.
{"formula": "SrEuAl3O7", "space_group": "Cmm2", "property": "band gap", "method": {"name": "HSE06, without phonons or spin–orbit coupling", "program": "dft", "known_error": "We have no test on trivalent europium, whose empty 4f level may set the gap, and in our tests on three chalcogenides of divalent europium, whose gaps start from 4f levels, HSE06 was 1 to 1.5 eV narrower than the measured gap."}, "notes": ["The least direct gap is taken within one spin.", "HSE06's band edges were sought on its k-mesh, at points where the ground state's bands lie at or near their edges, and where its own levels pointed to a narrower gap. So a place that symmetry doesn't fix is usually taken from those bands, and is only rough.", "HSE06 with spin–orbit coupling isn't set up here for magnets.", "Spin–orbit coupling, which is left out, splits a partly filled f shell, and may change this gap markedly.", "Coordinates of k are in the reciprocal axes of the conventional cell.", "The remaining notes are on the crystal's structure and ground state.", "r²SCAN puts Eu's filled 4f levels too high, which narrows the gap of a compound of divalent Eu or closes it, and its volume can be 5% too small. It also binds trivalent Eu too weakly, by about 0.6 eV for each Eu atom beyond its usual error, in our test against measurement.", "r²SCAN can choose the wrong magnetic order, or give one to a crystal that really has none."], "caution": "The crystal's structure or ground state is in some doubt; see the notes after the results.", "structure": {"cell": {"a": 11.01, "b": 11.125, "c": 5.165}, "sites": [["Sr", "4e", 0, 0.1615, 0], ["Eu", "4d", 0.3389, 0, 0.0224], ["Al", "4c", 0.25, 0.25, 0.503], ["Al", "4d", 0.1474, 0, 0.469], ["Al", "4e", 0, 0.3592, 0.5486], ["O", "2a", 0, 0, 0.3524], ["O", "2b", 0, 0.5, 0.7017], ["O", "4d", 0.1576, 0, 0.8033], ["O", "4e", 0, 0.3718, 0.2117], ["O", "8f", 0.1254, 0.2898, 0.6941], ["O", "8f", 0.2175, 0.1229, 0.3091]], "relaxed_in": "r²SCAN", "starting_structure": "a guess, made by putting other elements into another crystal's structure, and relaxing or resizing it with learned potentials"}, "values": {"band_gap_eV": 3.17, "gap_type": "indirect", "valence_top_at": "zone-boundary point k = (0, 1, 0.5)", "conduction_bottom_at": "Γ", "least_direct_gap_eV": 3.2, "least_direct_gap_at": "near k = (0.67, 0, 0.5)", "band_gap_with_spin_orbit_eV": null}, "ground_state": {"method": "r²SCAN", "program": "dft", "energy_above_hull_meV_per_atom": 15, "band_gap_eV": 0.68, "magnetic_order": "ferromagnetic", "kind_of_order_is_decided_in_this_method": false}, "notes_on_the_results": {"notes": ["Both edges belong to the majority spin.", "The remaining notes are on the crystal's structure and ground state.", "Its Eu has a moment of about 6 μB, which marks it as trivalent, or nearly so. The real trivalent ion has no moment in its ground state, since its orbital moment, which is left out here, cancels its spin. r²SCAN also puts its one empty majority-spin 4f level at or just above the Fermi level, which closes any real gap or makes it far too narrow.", "The magnetic order is undecided, since the lowest states are too close to rank with confidence."]}, "run_times": {"this_property": ["HSE06 single point with band energies (24 atoms, 36 k-points, bands at 5 k-points, spin-polarised): 2.1 min on 16 vCPUs (Intel Xeon)."]}}